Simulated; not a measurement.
{"formula": "Bi2MgSnO6", "space_group": "R3", "property": "Seebeck coefficient against doping and temperature", "of": {"carriers": "electrons"}, "method": {"name": "Boltzmann equation at a constant relaxation time, on HSE06's bands with spin–orbit coupling, as our own script fitted them to its levels and r²SCAN's", "program": "The DFT code and BoltzTraP2 26.3.1", "known_error": "In our only tests with gaps over 1 eV in r²SCAN, on three oxides and TiCoSb, whose gaps reach 2.2 eV, it fell short of all 14 measured coefficients, typically by a third."}, "notes": ["BoltzTraP2 interpolated the bands from 317 k-points that symmetry leaves distinct, and misses further points near the edges by about 1 meV.", "Each mass is that of one parabolic band with as many electrons and the same conductivity or Seebeck coefficient.", "The values without an axis are for grains of all orientations side by side.", "While one sign of carrier conducts, the coefficient depends on how the relaxation time changes with energy, and not on its length. The second set of values has scattering in proportion to the density of states, which in doped crystals missed measurements by more, nearly always falling short, and sometimes had the wrong sign.", "The highest power factor is sought among the dopings of 10¹⁷ to 10²¹ per cm³ that give the coefficient the carriers' own sign, and leave the Fermi level within 0.5 eV of the gap.", "Doping only moves the Fermi level in the static crystal's bands, which is crude at 10²¹ per cm³. Phonon drag and polarons are left out, and whether the crystal can be so doped or so heated isn't calculated.", "The remaining notes are on the crystal's structure and ground state.", "With spin–orbit coupling a gap in r²SCAN is usually too narrow, so it needn't be nearer the real one than the gap without."], "structure": {"cell": {"a": 5.7, "c": 14.234}, "sites": [["Bi", "3a", 0, 0, 0], ["Bi", "3a", 0, 0, 0.5003], ["Mg", "3a", 0, 0, 0.2188], ["Sn", "3a", 0, 0, 0.7154], ["O", "9b", 0.1027, 0.3617, 0.2823], ["O", "9b", 0.1046, 0.7502, 0.7821]], "relaxed_in": "r²SCAN", "starting_structure": "a calculated one, made by putting other elements into a structure from the Materials Project or the Crystallography Open Database and relaxing it with the learned potential PET-OMat"}, "values": {"net_doping_per_cm3": [1e+18, 1e+19, 1e+20, 1e+21], "seebeck_coefficient_microvolt_per_K": {"300 K": [-564, -367, -183, -54], "600 K": [-658, -460, -267, -97], "900 K": [-709, -511, -314, -131]}, "seebeck_coefficient_with_scattering_by_density_of_states_microvolt_per_K": {"300 K": [-504, -309, -134, -20], "600 K": [-600, -402, -210, -45], "900 K": [-650, -452, -256, -75]}, "seebeck_coefficient_by_axis_microvolt_per_K": {"a": {"300 K": [-563, -366, -183, -57], "600 K": [-662, -464, -271, -103], "900 K": [-715, -517, -321, -138]}, "c": {"300 K": [-564, -367, -182, -48], "600 K": [-652, -454, -260, -85], "900 K": [-698, -500, -303, -117]}}, "conductivity_over_relaxation_time_1e18_per_ohm_m_s": {"300 K": [0.03, 0.3, 2.8, 24], "600 K": [0.026, 0.26, 2.5, 21], "900 K": [0.022, 0.22, 2.1, 18]}, "conductivity_over_relaxation_time_by_axis_1e18_per_ohm_m_s": {"a": {"300 K": [0.027, 0.27, 2.6, 23], "600 K": [0.024, 0.24, 2.4, 21], "900 K": [0.021, 0.21, 2.1, 18]}, "c": {"300 K": [0.034, 0.34, 3.3, 26], "600 K": [0.029, 0.29, 2.8, 22], "900 K": [0.024, 0.24, 2.3, 18]}}, "fermi_level_above_the_conduction_band_bottom_eV": {"300 K": [-0.11, -0.04, 0.03, 0.18], "600 K": [-0.27, -0.15, -0.02, 0.16], "900 K": [-0.46, -0.28, -0.1, 0.13]}, "conductivity_mass_in_electron_masses": {"300 K": [0.95, 0.95, 1.0, 1.2], "600 K": [1.1, 1.1, 1.1, 1.3], "900 K": [1.3, 1.3, 1.3, 1.6]}, "seebeck_mass_in_electron_masses": {"300 K": [1.7, 1.7, 1.8, 1.8], "600 K": [1.8, 1.8, 1.8, 1.7], "900 K": [1.8, 1.8, 1.8, 1.7]}, "highest_power_factor_over_relaxation_time_1e10_W_per_m_K2_s": {"300 K": 10, "600 K": 24, "900 K": 33}, "doping_at_that_power_factor_per_cm3": {"300 K": 2e+20, "600 K": 4e+20, "900 K": 6e+20}, "seebeck_coefficient_at_that_power_factor_microvolt_per_K": {"300 K": -127, "600 K": -157, "900 K": -174}, "gap_of_these_bands_eV": 3.79}, "ground_state": {"method": "r²SCAN", "program": "dft", "energy_above_hull_meV_per_atom": 31, "magnetic_order": "none"}, "notes_on_the_results": {"notes": ["The bands are r²SCAN's, corrected by a fit to HSE06's own levels at 52 k-points. Near the edges the fit misses a point that is left out of it by about 3 meV, on average.", "The bands have a gap of 3.79 eV, against a gap of 3.09 eV in r²SCAN with spin–orbit coupling.", "Within 0.3 eV of their bottom, the conduction bands have minima at a point near k = (0.1, 0.44, 1.01) (6 valleys, in one spin–orbit branch). Here k is in the reciprocal axes of the conventional cell. Valleys with a barrier of under 15 meV between them count as one. Where the coupling parts the spins, a valley that is named for a point may lie beside it.", "The remaining notes are on the crystal's structure and ground state.", "Without spin–orbit coupling, a wide gap in r²SCAN of an oxide of Bi is typically within about 10% of the measured edge of absorption."]}, "run_times": {"this_property": ["r²SCAN+SOC single point with band energies, 4 runs (10 atoms, 4×4×4 k-mesh): from 7 s (bands at 20 k-points) to 32 s (bands at 60 k-points) on 16 vCPUs, summing to 73 s.", "r²SCAN+SOC single point with band energies, 2 runs (10 atoms, 4×4×4 k-mesh): 18 s (bands at 6 k-points) and 19 s (bands at 7 k-points) on 4 vCPUs (AMD EPYC).", "Gaussian-process model of a hybrid's correction to the bands, 3 runs: 1 to 3 s each on 4 vCPUs (AMD EPYC), summing to 6 s.", "HSE06+SOC single point with band energies, 2 runs (10 atoms, 3×3×3 k-mesh, light settings): 64 s (bands at 20 k-points) and 2.4 min (bands at 26 k-points) on 16 vCPUs.", "BoltzTraP2, band interpolation and Boltzmann transport (10 atoms, 12 bands, 317 irreducible k-points): 10 s on 4 vCPUs (AMD EPYC).", "BoltzTraP2, band interpolation and search for valleys (10 atoms, 12 bands, 317 irreducible k-points): 5 s on 4 vCPUs (AMD EPYC).", "Together these used 78 vCPU-minutes."]}}